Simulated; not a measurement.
{"formula": "AgZn2AlSe4", "space_group": "I-42m", "property": "point defect", "of": {"defect": "In on Zn's site"}, "method": {"name": "HSE06 supercell at one k-point, with the atoms held where r²SCAN left them after a search in PBEsol, and corrected for its size", "program": "VASP 6.6.1, with our DFT code for the band gap and the permittivities, and pydefect 0.10.1 for the correction"}, "notes": ["Charges from +1 to −1 were calculated, in a supercell of 48 atoms whose images lie 10.8 Å apart. There, at one mean-value k-point, away from Γ, VASP relaxed eleven defect structures with PBEsol, and then, with r²SCAN, the best at each charge that the defect held. A relaxation stops, often at its first step in the second functional, once it is predicted to gain under 4 meV more in the first or 8 meV in the second, and that gain is counted. One that runs out of steps may have up to 50 meV left. The size correction (after Kumagai and Oba) uses a static permittivity of 9.0 to 9.3 by axis.", "Only the nearest neighbours are listed, so longer bonds may be left out.", "A shallow level's depth isn't the hybrid's own, since the model takes its mass and permittivity from the study in r²SCAN.", "The remaining notes are on the crystal's structure and ground state.", "r²SCAN puts Cu's and Ag's filled d levels too high, so such a compound's gap is typically 0.6 to 1.1 eV too narrow, and can close."], "structure": {"cell": {"a": 5.813, "c": 11.202}, "sites": [["Ag", "2a", 0, 0, 0], ["Zn", "4d", 0, 0.5, 0.25], ["Al", "2b", 0, 0, 0.5], ["Se", "8i", 0.2328, 0.2328, 0.3714]], "relaxed_in": "r²SCAN", "starting_structure": "a calculated one, made by putting other elements into a structure from the Materials Project or the Crystallography Open Database and relaxing it with the learned potential PET-OMat"}, "values": {"host_band_gap_eV": 2.21, "stable_charges": [1, 0], "further_charges_may_be_stable": true, "transition_levels": [{"charges": "+1/0", "above_valence_band_eV": 2.19, "below_conduction_band_eV": 0.03, "kind": "shallow donor"}]}, "ground_state": {"method": "r²SCAN", "program": "our DFT code", "energy_above_hull_meV_per_atom": 10, "magnetic_order": "none"}, "notes_on_the_results": {"notes": ["VASP then ran HSE06 on four of the defect's structures and on the perfect cell, with the atoms held. Those are the states that were stable in r²SCAN or might become so, and the hybrid hasn't tested any other charge. The valence-band top is the perfect cell's highest level, moved by r²SCAN's step from its k-point to the true top, and the gap of 2.2 eV is HSE06's by our DFT code.", "As the Fermi level rises through the gap, the defect's charge goes from +1 to 0. (+1/0) is shallow: no deeper state of its electron was found, and a hydrogen-like model with a calculated band mass of 0.15 free-electron masses binds it by roughly 0.025 eV. No negative state was found to be stable in the gap (but no starting structure put a second electron into the first one's distortion).", "Counting from the valence-band top, the study from r²SCAN's energies, in the same gap, has (+1/0) at 1.92 eV. That study's energy at a charge of 0 isn't plain r²SCAN's, whose self-interaction tends to spread a carrier. The trapped electron's energy is taken from its orbital, as calculated in the same structure without that carrier. Not all of that study's levels are settled.", "At a charge of +1, it has 4 Se at 2.59 Å, where Zn had 4 Se at 2.47 Å."], "on_the_method": {"known_error": "Twenty donors' levels were 0.13 eV from measured ones on average, but the eight deeper than 0.1 eV were 0.3 off and the worst 1.2."}}, "run_times": {"this_property": ["Our DFT code, r²SCAN single point (8 atoms, 75 k-points): 8 s on 4 vCPUs (Intel Xeon Platinum 8488C).", "Our DFT code, HSE06 single point with band energies (8 atoms, 75 k-points, bands at 3 k-points): 44 s on 16 vCPUs (Intel Xeon).", "Our DFT code, r²SCAN single point with band energies (8 atoms, 5×5×5 k-mesh, bands at 4 k-points): 10 s on 4 vCPUs (Intel Xeon).", "Our DFT code, r²SCAN DFPT Γ-point phonons, permittivity and Born charges with their ground state (8 atoms, 75 k-points, 7×7×7 k-mesh for the density and further k-points of its own for the field's response): 45 s on 16 vCPUs (AMD EPYC).", "pydefect, finite-size charge corrections, 17 runs: 2 to 3 s each on 4 vCPUs (AMD EPYC), summing to 38 s.", "Its runs, timed or not, include those on the perfect crystal, and the semilocal search for the defect's structures."]}}